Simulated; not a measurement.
{"formula": "Nb2Co2GaSb", "space_group": "I-42d", "property": "lattice thermal conductivity", "of": {"temperature_K": 300}, "method": {"name": "the phonons' Boltzmann equation with three-phonon, four-phonon and isotope scattering, and wave-like tunnelling between branches, on forces from r²SCAN", "program": "The DFT code, phono3py 4.13 and FourPhonon 1.3, with our own scripts for the force constants", "known_error": "In our test of r²SCAN near 300 K on 44 crystals that are bonded in three dimensions, it lay typically 13% above single crystals' measured values and 50% above polycrystals', and one in ten was off by a factor of 2."}, "notes": ["The conductivity is a mean over directions, for the perfect lattice as it is at 0 K, whether or not that survives to this temperature.", "The force constants were fitted to the forces in 118 randomly displaced supercells, with Born charges found by perturbation theory with r²SCAN.", "The strongest bonds set the cubic forces' share, which says little of a loosely held atom.", "The carriers' medians are weighted by the heat that each mode carries, and that of the free path needn't be the product of the other two. These medians follow whichever modes still carry the heat, so more scattering can raise them.", "Branches are counted from the lowest at each wavevector.", "The phonons' mesh has 810 wavevectors, and a listed mode's share of the heat is that of all its equivalent wavevectors together. The modes nearest Γ also stand for the longer waves that the mesh misses, so their shares, and those of the lowest frequencies, depend on the mesh.", "Tunnelling between branches is in the conductivity, and is left out of the shares of the heat and of the medians.", "The crystal is taken as perfectly ordered, and any mixing of its elements on one kind of site, as in a solid solution, would usually lower the conductivity, and greatly if their masses differ widely.", "Wavevectors q are in the reciprocal axes of the conventional cell.", "The values leave out spin–orbit coupling.", "The remaining notes are on the crystal's structure and ground state.", "r²SCAN puts the magnetic metals Cr, Fe and Co too low in energy beside many of their compounds, so one that has been made can seem unstable, most of all where that element is among its competing phases.", "In an intermetallic compound, boride, carbide or silicide of a transition metal, the gap in r²SCAN can be too wide as well as too narrow."], "caution": "The crystal's structure or ground state is in some doubt; see the notes after the results.", "structure": {"cell": {"a": 5.817, "c": 11.602}, "sites": [["Nb", "8c", 0, 0, 0.2428], ["Co", "8d", 0.2483, 0.25, 0.125], ["Ga", "4a", 0, 0, 0], ["Sb", "4b", 0, 0, 0.5]], "relaxed_in": "r²SCAN", "starting_structure": "a calculated one from the Open Quantum Materials Database"}, "values": {"conductivity_W_per_m_K": 19, "conductivity_by_axis_W_per_m_K": {"a": 19, "b": 19, "c": 18}, "isotopically_pure_conductivity_W_per_m_K": 19, "conductivity_in_100_nm_grains_W_per_m_K": 11, "conductivity_by_axis_within_one_100_nm_grain_W_per_m_K": {"a": 12, "b": 12, "c": 10}, "frequency_below_which_heat_is_carried_in_100_nm_grains_cm-1": {"50%": 117, "90%": 196}, "percent_of_heat_by_the_lowest_three_branches_in_100_nm_grains": 49, "lattice_thermal_diffusivity_mm2_per_s": 8.0, "isochoric_heat_capacity_MJ_per_m3_K": 2.33, "heat_carriers": {"median_free_path_nm": 54, "median_speed_km_per_s": 3.1, "median_lifetime_ps": 16, "percent_of_heat_capacity_that_carries_half_the_heat": 2.4}, "frequency_below_which_heat_is_carried_cm-1": {"50%": 89, "90%": 188}, "percent_of_heat_by_frequency_cm-1": {"0 to 25": 5, "25 to 50": 15, "50 to 75": 19, "75 to 100": 18, "100 to 125": 10, "125 to 150": 9, "150 to 175": 10, "175 to 200": 8, "200 to 225": 3, "over 225": 2}, "percent_of_heat_by_branch": {"1": 20, "2": 22, "3": 21, "4": 2, "5": 2, "6": 1, "7 to 36": 31}, "modes_that_carry_the_most_heat": [{"branch": 3, "at": "q = (1/9, 0, 1/5)", "equivalent_wavevectors": 8, "frequency_cm-1": 51, "speed_km_per_s": 5.8, "lifetime_ps": 50, "percent_of_heat": 3.0}, {"branch": 3, "at": "q = (1/9, 0, 0)", "equivalent_wavevectors": 4, "frequency_cm-1": 39, "speed_km_per_s": 6.1, "lifetime_ps": 66, "percent_of_heat": 2.7}, {"branch": 3, "at": "q = (1/9, 1/9, 1/5)", "equivalent_wavevectors": 8, "frequency_cm-1": 62, "speed_km_per_s": 5.7, "lifetime_ps": 39, "percent_of_heat": 2.0}, {"branch": 2, "at": "q = (1/9, 0, 0)", "equivalent_wavevectors": 4, "frequency_cm-1": 21, "speed_km_per_s": 3.2, "lifetime_ps": 150, "percent_of_heat": 1.7}, {"branch": 1, "at": "q = (1/9, 0, 1/5)", "equivalent_wavevectors": 8, "frequency_cm-1": 28, "speed_km_per_s": 3.2, "lifetime_ps": 91, "percent_of_heat": 1.7}, {"branch": 1, "at": "q = (1/9, 0, 0)", "equivalent_wavevectors": 4, "frequency_cm-1": 20, "speed_km_per_s": 3.1, "lifetime_ps": 150, "percent_of_heat": 1.6}, {"branch": 3, "at": "q = (2/9, 1/9, 1/5)", "equivalent_wavevectors": 16, "frequency_cm-1": 89, "speed_km_per_s": 5.4, "lifetime_ps": 20, "percent_of_heat": 1.6}, {"branch": 3, "at": "q = (1/9, 1/9, 0)", "equivalent_wavevectors": 4, "frequency_cm-1": 54, "speed_km_per_s": 5.8, "lifetime_ps": 46, "percent_of_heat": 1.4}], "heat_capacity_weighted_anharmonic_linewidth_percent_of_frequency": 0.49, "cubic_forces_at_classical_thermal_displacements_percent_of_harmonic": 11, "four_phonon_percent_of_heat_carrying_phonons_scattering": 3, "tunnelling_percent_of_conductivity": 2}, "ground_state": {"method": "r²SCAN", "program": "dft", "energy_above_hull_meV_per_atom": 15, "magnetic_order": "none"}, "notes_on_the_results": {"notes": ["The conductivity would be 4% higher without four-phonon scattering, and 1% lower in the relaxation-time approximation.", "Our own correction for the longest sound waves, which phono3py's mesh samples poorly, gives 8% of the conductivity.", "The grains' walls are taken to scatter every phonon. The conductivity in grains includes 0.46 W/(m K) of tunnelling, which was calculated again with the walls' scattering added to the modes' widths. The values by axis within one grain include tunnelling.", "By the fitted force constants, the lowest optical mode at Γ is 113 cm⁻¹, moving the atoms mostly along c, with 44% of its kinetic energy on Sb, 40% on Nb and 14% on Ga; and the lowest mode of the waves that double the cell, at the zone-boundary point q = (0, 0, 1), is 82 cm⁻¹, moving the atoms mostly perpendicular to c, with 35% of its kinetic energy on Nb, 28% on Sb, 19% on Co and 17% on Ga. A mode can be low because its atoms are heavy, so these shares needn't show which atom is held most loosely.", "A separate calculation of its harmonic spectrum, by frozen waves, found no imaginary mode at its own wavevectors.", "The remaining notes are on the crystal's structure and ground state.", "The crystal lies 15 meV per atom above another structure of this formula, one from our own calculations in space group R3m."]}, "run_times": {"this_property": ["Drawing of randomly displaced supercells: 1 s on 4 vCPUs (AMD EPYC).", "r²SCAN single point, 98 runs: from 12 s (60 atoms, 6 k-points) to 38 s (60 atoms, 16 k-points) on 16 vCPUs, summing to 35 min.", "r²SCAN single point, 24 runs (36 atoms): from 26 s (9 k-points) to 46 s (12 k-points) on 4 vCPUs (AMD EPYC), summing to 15 min.", "r²SCAN DFPT permittivity and Born charges with their ground state (12 atoms, 147 k-points, further k-points of its own for the field's response): 65 s on 16 vCPUs (AMD EPYC).", "phono3py and FourPhonon, phonon Boltzmann transport with three-phonon scattering and randomly sampled four-phonon processes, after a fit of force constants to given forces (12 atoms, 810 three-phonon q-points): 5.9 min on 16 vCPUs (AMD EPYC).", "Together these used 12 vCPU-hours."]}}